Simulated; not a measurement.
{"formula": "MnOSe", "space_group": "Pnma", "property": "one free layer's structure and bands, and the energy to peel it off the crystal", "method": {"name": "r²SCAN+rVV10, with HSE06 for the gap that is marked so", "program": "dft", "known_error": "Layers with moments or a Hubbard U are all but untested against measurement, and in our tests of r²SCAN+rVV10 on others its exfoliation energies lay within the wide scatter of measurements for three crystals and 35% under the one measurement for a fourth, the gaps of 11 monolayers were on average a fifth narrower than tunnelling spectra give on a substrate (which itself narrows them), and the ionisation energies of three dichalcogenides were within 0.15 eV of the usual values on a substrate, so that with the narrow gaps their affinities came out 0.4 to 0.6 eV too large, while wide-gap BN's ionisation energy was 1.5 eV too small. Those tests were all without HSE06."}, "notes": ["Those differ slightly, which adds to the error of any difference between the runs, and can by itself fail a check.", "The gap is called direct or indirect in the zone of the layer's magnetic cell.", "Here k is in the reciprocal vectors of the layer's cell.", "The layer's values leave out spin–orbit coupling.", "The free layer keeps the order of spins that it has within the crystal, and no other was tried.", "The crystal's spins or orbitals distort it. The bulk structure given here averages that out, but the layer keeps it, and its strain and contacts are counted from the distorted crystal.", "The shortest contact between the crystal's layers is O–Se.", "The layer was relaxed with about 14 Å of vacuum between its images, keeping its symmetry, and wasn't tested for distortions or unstable vibrations. Its cell is converged to about 0.3% by its stress, with any steps made between relaxations in fixed cells.", "The space group and the ground state are the bulk crystal's, as are the sizes of the errors in the later notes, though their warnings about the method hold for the layer too.", "The remaining notes are on the crystal's structure and ground state.", "Without a U, the gap in r²SCAN+rVV10 of a compound with moments on an open d shell can be several times too narrow.", "r²SCAN+rVV10 can choose the wrong magnetic order, or give one to a crystal that really has none."], "caution": "Some of these results are doubtful; see the notes after them.", "structure": {"free_layer": {"layer_group_in_its_standard_setting": "p2_1/m11", "cell": {"a": 3.163, "b": 10.965, "gamma": 90.0}, "columns": ["element", "x", "y", "height_Å", "moment_within_its_sphere_μB"], "atoms": [["Mn", 0.25, 0.392, -0.006, 2.68], ["Mn", 0.25, 0.892, -0.006, -2.68], ["Mn", 0.75, 0.108, 0.006, 2.68], ["Mn", 0.75, 0.608, 0.006, -2.68], ["O", 0.75, 0.4583, -0.914, 0.02], ["O", 0.75, 0.9583, -0.914, -0.02], ["O", 0.25, 0.0417, 0.914, 0.02], ["O", 0.25, 0.5417, 0.914, -0.02], ["Se", 0.25, 0.2106, -1.463, -0.2], ["Se", 0.25, 0.7106, -1.463, 0.2], ["Se", 0.75, 0.2894, 1.463, -0.2], ["Se", 0.75, 0.7894, 1.463, 0.2]], "relaxed_in": "r²SCAN+rVV10"}, "bulk_crystal": {"cell": {"a": 5.494, "b": 3.168, "c": 10.77}, "sites": [["Mn", "4c", 0.2161, 0.25, 0.0003], ["O", "4c", 0.4161, 0.25, 0.5848], ["Se", "4c", 0.0784, 0.25, 0.3641]], "relaxed_in": "r²SCAN+rVV10", "starting_structure": "a calculated one from the Alexandria database"}}, "values": {"exfoliation_energy_meV_per_Å2": 22.3, "exfoliation_energy_meV_per_atom": 65, "layer_band_gap_eV": 0.25, "layer_gap_is_direct": false, "layer_least_direct_gap_eV": 0.83, "layer_valence_top_at": "Γ", "layer_conduction_bottom_at": "a point near k = (0.28, 0.48)", "layer_band_gap_hse06_eV": 0.57, "layer_ionisation_energy_eV": 5.59, "layer_electron_affinity_eV": 5.34, "layer_magnetic_order": "antiferromagnetic", "layer_thickness_between_outermost_nuclei_Å": 2.93, "layer_strain_when_freed_percent": -0.2, "layer_spacing_in_the_crystal_Å": 5.39, "shortest_contact_between_layers_Å": 3.4}, "ground_state": {"method": "r²SCAN+rVV10", "program": "dft", "energy_above_hull_meV_per_atom": 141, "magnetic_order": "antiferromagnetic"}, "notes_on_the_results": {"notes": ["Where the edges lie is less sure than the gap, since other valleys may come close.", "In HSE06, by the DFT code, at the same positions and without spin–orbit coupling, the layer's gap is 0.57 eV. The crystal's gap in HSE06 is 0.48 eV.", "The cell given is the layer's magnetic one, with 2 times the area of its chemical cell.", "The remaining notes are on the crystal's structure and ground state.", "In its magnetic order, a distortion strains the crystal by up to 0.3%, which is averaged out in the structure that is given."]}, "run_times": {"this_property": ["r²SCAN+rVV10 single point, 9 runs (spin-polarised): from 9 s (12 atoms, 30 k-points, cell with vacuum) to 80 s (24 atoms, 120 k-points) on 16 vCPUs (AMD EPYC), summing to 6.1 min.", "r²SCAN+rVV10 relaxation in a fixed cell, 8 runs (12 atoms, 30 k-points, spin-polarised, cell with vacuum, 4 steps): 10 to 15 s each on 16 vCPUs (AMD EPYC), summing to 1.7 min.", "r²SCAN+rVV10 single point with band energies, 3 runs (12 atoms, 30 k-points, spin-polarised, cell with vacuum): from 17 s (bands at 34 k-points) to 29 s (bands at 99 k-points) on 16 vCPUs (AMD EPYC), summing to 69 s.", "HSE06 single point with band energies (12 atoms, 14 k-points, bands at 2 k-points, spin-polarised, cell with vacuum): 30 s on 32 vCPUs (AMD EPYC).", "HSE06 single point with band energies (24 atoms, 24 k-points, bands at 1 k-point, spin-polarised): 2.1 min on 16 vCPUs (AMD EPYC).", "PBEsol+U single point, 12 runs (spin-polarised): from 9 s (12 atoms, 6 k-points, cell with vacuum) to 23 s (24 atoms, 15 k-points) on 4 vCPUs (AMD EPYC), summing to 3.0 min.", "PBEsol+U search for the lowest filling of the orbitals, 2 runs (spin-polarised, light settings): 15 s (12 atoms, 6 k-points, cell with vacuum) and 53 s (24 atoms, 15 k-points) on 4 vCPUs (AMD EPYC).", "HSE06 single point with band energies (12 atoms, 14 k-points, bands at 2 k-points, spin-polarised, cell with vacuum): 3.4 min on 32 vCPUs (AMD EPYC).", "HSE06 single point with band energies (24 atoms, 24 k-points, bands at 1 k-point, spin-polarised): 7.8 min on 16 vCPUs (AMD EPYC).", "Together these used 7.4 vCPU-hours."]}}